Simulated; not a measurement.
{"formula": "YMg14Bi", "space_group": "Amm2", "property": "relaxed structure and formation energy", "method": {"name": "r²SCAN", "program": "dft", "known_error": "On alloys and other crystals with few anions or none in our tests, it missed measured formation enthalpies by 0.05 eV per atom and volumes by 1.5% on average. Its competing phases and elements may have used any of our builds. Put on one zero, their energies agreed within 0.13 meV per atom in nine of ten, but about one magnetic run in fifty ended in another state."}, "notes": ["A learned potential took the relaxation's first steps, and DFT finished it. No distortion of lower symmetry was looked for, except any that an order of spins or orbitals brings, so the crystal may be unstable against one.", "The values with spin–orbit coupling rest on a further run, with no atom moved. All the others leave it out.", "The hull is built from a list of measured and predicted phases of these elements, in the same method. Most of those were relaxed by a learned potential and then loosely by DFT, which in a few left the potential's cell as it was.", "In our tests the cohesive energies of 22 transition metals missed by 0.4 eV per atom on average, and a compound carries its elements' errors in proportion.", "Without spin–orbit coupling, which lowers free atoms of Tl, Pb, Bi and Po, the cohesive energy is too high.", "The states at the Fermi level are averaged over about 0.1 eV.", "A label such as Mg1 counts that element's sites, in the structure's order.", "The formation energy is relative to hcp Y (ferromagnetic in r²SCAN, unlike the real metal; the moments lower that metal by about 40 meV per Y atom), hcp Mg and rhombohedral Bi.", "The relaxed crystal is itself among the listed phases, one from the Materials Project."], "caution": "Some of these results are doubtful; see the notes after them.", "structure": {"cell": {"a": 10.533, "b": 6.338, "c": 11.341}, "sites": [["Y", "2a", 0, 0, 0], ["Mg", "2b", 0.5, 0, 0.0028], ["Mg", "2b", 0.5, 0, 0.5044], ["Mg", "4c", 0.2494, 0, 0.6677], ["Mg", "4c", 0.2559, 0, 0.1661], ["Mg", "4d", 0, 0.246, 0.2502], ["Mg", "4e", 0.5, 0.2486, 0.7513], ["Mg", "8f", 0.2617, 0.248, 0.914], ["Bi", "2a", 0, 0, 0.4954]], "relaxed_in": "r²SCAN", "before_relaxation": {"source": "a calculated one from the Alexandria database", "space_group": "Amm2", "cell": {"a": 10.581, "b": 6.358, "c": 11.438}, "sites": [["Y", "2a", 0, 0, 0], ["Mg", "2b", 0.5, 0, 0.0037], ["Mg", "2b", 0.5, 0, 0.5043], ["Mg", "4c", 0.2497, 0, 0.6687], ["Mg", "4c", 0.2528, 0, 0.1653], ["Mg", "4d", 0, 0.2461, 0.2505], ["Mg", "4e", 0.5, 0.2493, 0.752], ["Mg", "8f", 0.2597, 0.2465, 0.9131], ["Bi", "2a", 0, 0, 0.4979]]}}, "values": {"formation_energy_eV_per_atom": -0.052, "energy_above_hull_meV_per_atom": 89, "cohesive_energy_eV_per_atom": 1.95, "band_gap_eV": 0.0, "states_at_fermi_level_per_eV_per_atom": 0.39, "unenhanced_sommerfeld_coefficient_mJ_per_K2_per_mol_of_atoms": 0.91, "density_g_per_cm3": 2.8, "volume_Å3_per_atom": 23.66, "magnetic_order": "none", "formation_energy_with_spin_orbit_eV_per_atom": -0.046, "band_gap_with_spin_orbit_eV": 0.0, "states_at_fermi_level_with_spin_orbit_per_eV_per_atom": 0.39, "dimensions_of_bonding": 3, "is_polar": true, "nearest_neighbours_Å": {"Mg–Mg": 3.12, "Y–Bi": 3.17}, "neighbours": {"Y": "2 Bi at 3.17 Å and 10 Mg at 3.24 to 3.32 Å", "Mg1, Mg2 and Mg6": "12 Mg at 3.12 to 3.28 Å [anticuboctahedron]", "Mg3": "11 Mg at 3.17 to 3.29 Å and 1 Bi at 3.27 Å [anticuboctahedron]", "Mg4": "11 Mg at 3.17 to 3.26 Å and 1 Y at 3.29 Å [anticuboctahedron]", "Mg5": "8 Mg at 3.12 to 3.32 Å, 2 Bi at 3.19 and 3.31 Å and 2 Y at 3.24 and 3.26 Å [anticuboctahedron]", "Mg7": "10 Mg at 3.12 to 3.32 Å, 1 Bi at 3.32 Å and 1 Y at 3.32 Å [anticuboctahedron]", "Bi": "2 Y at 3.17 Å and 10 Mg at 3.19 to 3.32 Å [anticuboctahedron]"}, "lowest_mixture_of_other_formulas": [{"formula": "Mg", "share_of_atoms": 0.875}, {"formula": "YBi", "space_group": "Fm-3m", "share_of_atoms": 0.125, "formation_energy_eV_per_atom": -1.128, "structure_is_from": "the Materials Project"}], "energy_above_that_mixture_meV_per_atom": 89}, "notes_on_the_results": {"notes": ["Learned potentials relaxed some other structures of this formula and put them higher, and DFT didn't calculate them, so one may still be lower. The nearest is in space group P-6m2, and is estimated to lie about 30 meV per atom higher.", "No moments survive from a start with parallel spins."]}, "run_times": {"relaxation_and_ground_state": ["The learned potential PET-MAD, first guess at the structure, which DFT may not use (16 atoms): 12 s on 4 vCPUs (Intel Xeon).", "r²SCAN single point, 2 runs (16 atoms): 22 s (108 k-points, light settings) and 48 s (24 k-points, spin-polarised) on 4 vCPUs (Intel Xeon).", "r²SCAN single point, 2 runs (16 atoms): 9 s (108 k-points, spin-polarised, light settings) and 28 s (648 k-points) on 16 vCPUs (AMD EPYC).", "r²SCAN relaxation (16 atoms, 108 k-points, 5 steps): 27 s on 16 vCPUs (Intel Xeon).", "r²SCAN single point with band energies (16 atoms, 120 k-points, bands at 134 k-points): 18 s on 16 vCPUs (AMD EPYC).", "r²SCAN single point with density of states (16 atoms, 75 k-points, 600-point k-mesh for the density of states): 10 s on 16 vCPUs (AMD EPYC).", "r²SCAN+SOC single point with density of states (16 atoms, 75 k-points, 600-point k-mesh for the density of states): 40 s on 16 vCPUs (AMD EPYC).", "Together these used 41 vCPU-minutes."]}}